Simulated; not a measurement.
{"formula": "Ho2AlSi2", "space_group": "Immm", "property": "electron–phonon coupling and superconductivity", "method": {"name": "Harmonic phonons and their coupling to the electrons by linear response in r²SCAN, without spin–orbit coupling, and then the isotropic Eliashberg equations, with an assumed μ* of 0.13, the conventional value (arXiv:cond-mat/9604124), which we take at the phonons' root mean square energy", "program": "our DFT code", "known_error": "In our tests on 39 superconductors it gave 0.3 to 5.5 times the measured transition temperature, and typically 1.3 times, on 20 its λ was typically 1.5 times the value inferred from experiment, and a few metals that hardly superconduct, or don't, got transitions of up to 12 K, but no crystal in those tests has 4f moments."}, "notes": ["The mesh of phonons stands for a supercell 12 Å wide. The electrons' smearing of 0.4 eV, with which the phonons were calculated, can hide a weak charge-density wave. For the sums over the Fermi surface, the phonons and their coupling were interpolated onto a much denser mesh.", "The 4f moments of Ho, which would break the pairs and could remove any transition, are left out.", "A transition temperature of zero means that none was found down to 0.1 K.", "Our own script gets the gap at 0 K, which is Δ and not 2Δ, from the isotropic transition by Mitrović's fit, the coherence length from that gap, and the penetration depth from λ and the plasma energy, as means over directions for a crystal without defects.", "The remaining notes are on the crystal's structure and ground state.", "Ho is calculated as trivalent, with its 4f electrons held in the core, so their moment and levels are left out. Its PAW file is pslibrary's, regenerated with an added f projector that was set by agreement with VASP."], "caution": "Some of these results are doubtful; see the notes after them.", "structure": {"cell": {"a": 4.053, "b": 5.665, "c": 8.663}, "sites": [["Ho", "4i", 0, 0, 0.2894], ["Al", "2b", 0, 0.5, 0.5], ["Si", "4g", 0, 0.2898, 0]], "relaxed_in": "r²SCAN", "starting_structure": "a measured one from the Crystallography Open Database"}, "values": {"electron_phonon_coupling_lambda": 0.38, "lambda_by_the_element_that_moves": {"Ho": 0.16, "Al": 0.09, "Si": 0.14}, "three_lowest_branches_share_of_lambda_percent": 21, "most_strongly_coupled_share_of_the_zone_that_gives_half_of_lambda_percent": 36, "superconducting_temperature_without_4f_moments_K": 0.24, "superconducting_temperature_at_other_mu_star_without_4f_moments_K": {"0.10": 0.65, "0.16": 0}, "superconducting_temperature_anisotropic_without_4f_moments_K": 0.31, "superconducting_temperature_by_mcmillans_formula_without_4f_moments_K": 0.29, "superconducting_temperature_by_allen_and_dynes_formula_without_4f_moments_K": 0.29, "superconducting_gap_without_4f_moments_meV": 0.037, "london_penetration_depth_without_4f_moments_nm": 57, "coherence_length_without_4f_moments_nm": 2200, "sommerfeld_coefficient_with_phonon_enhancement_mJ_per_K2_per_mol_of_formula_units": 7.3, "states_of_both_spins_at_fermi_level_per_eV_per_atom": 0.45, "plasma_energy_eV": 4.1, "root_mean_square_fermi_speed_1e6_m_per_s": 0.53, "coupling_weighted_logarithmic_mean_phonon_energy_meV": 21, "coupling_weighted_root_mean_square_phonon_energy_meV": 27, "lambda_times_mean_square_phonon_energy_meV2": 270, "phonon_energy_below_which_half_of_lambda_lies_meV": 23, "highest_phonon_energy_meV": 50}, "ground_state": {"method": "r²SCAN", "program": "our DFT code", "energy_above_hull_meV_per_atom": 0, "magnetic_order_without_4f_moments": "none"}, "notes_on_the_results": {"notes": ["The anisotropic transition temperature is from equations that let the gap vary over the Fermi surface, and follow the density of states away from the Fermi level. At a quarter of that temperature, the middle 90% of the states at the Fermi level have gaps of 0.034 to 0.059 meV, a spread of 56% of their mean. With a transition under 1 K, that spread is unsure, and isn't among the values.", "With an eighth of the points on the mesh for the Fermi surface, λ comes out within 1%, and the transition within 0.1 K. The full mesh's density of states is within 3% of the converged one. The phonons' own mesh wasn't refined. At q = (0, 0.5, 0.5) and q = (0.5, 0, 0.5) in the reciprocal axes of the cell that is given, where a distortion would double the primitive cell, the phonons are merely interpolated, so an instability there could be missed."]}, "run_times": {"this_property": ["Our DFT code, r²SCAN single point, 2 runs (5 atoms): 8 s (96 k-points) and 12 s (864 k-points) on 4 vCPUs (Intel Xeon).", "Our DFT code, r²SCAN relaxation (5 atoms, 576 k-points, 4 steps): 10 s on 16 vCPUs (Intel Xeon).", "Our DFT code, r²SCAN DFPT electron–phonon coupling with its ground state, Boltzmann resistivity and Eliashberg equations (5 atoms, 432 k-points, 16-point q-mesh, 8,192-point fine k- and q-mesh): 2.4 h on 16 vCPUs (Intel Xeon).", "Together these used 38 vCPU-hours."]}}